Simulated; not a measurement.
{"formula": "Ti4ZnBi2", "space_group": "I4/mcm", "property": "electric field gradients and quadrupole couplings", "method": {"name": "r²SCAN", "program": "dft", "known_error": "In our tests on 74 crystals, none a known magnet or with a U, 83 quadrupole couplings lay typically 10% from the measured ones, but small ones can be far off, and in four salts with nearly degenerate d orbitals Fe's Mössbauer splittings were mostly 1.6 to 3 times too large."}, "notes": ["The gradients are for atoms at rest. Vzz is the tensor's principal value of largest size. A coupling is the size of eQVzz/h, for the isotope's tabulated quadrupole moment Q (Stone, IAEA, INDC(NDS)-0833, 2021, and for Bi arXiv:2503.19488). The gradients are calculated with harder PAW data than usual, which can change the gradients at elements other than Bi by about a tenth.", "Spin–orbit coupling is left out, which can move the gradients at and beside Bi. In our tests it moved some heavy elements' by next to nothing, and Bi's in Bi₂Se₃ by over half.", "The gradients are those of the magnetic state, whose order, uneven filling of the orbitals or slight distortion can give a site a gradient or an asymmetry that the structure's symmetry forbids. Where it makes a site's atoms differ, the largest is given. An NQR line leaves out the hyperfine field of that order, which would split it.", "The remaining notes are on the crystal's structure and ground state.", "r²SCAN can give a metal moments that are too large, or that the real one lacks, and can choose the wrong order."], "caution": "Some of these results are doubtful; see the notes after them.", "values": {"sites": {"Ti": {"Vzz_1e21_V_per_m2": 1.98, "asymmetry": 0.3, "isotope": "49Ti", "quadrupole_coupling_size_MHz": 11.8, "highest_NQR_line_MHz": 2.51}, "Zn": {"Vzz_1e21_V_per_m2": 4.01, "asymmetry": 0.0, "isotope": "67Zn", "quadrupole_coupling_size_MHz": 11.8, "highest_NQR_line_MHz": 3.55}, "Bi": {"Vzz_1e21_V_per_m2": -8.89, "asymmetry": 0.84, "Vzz_axis": "at right angles to c (towards a neighbouring Ti)", "isotope": "209Bi", "quadrupole_coupling_size_MHz": 90.7, "highest_NQR_line_MHz": 14.2}}}, "structure": {"cell": {"a": 10.629, "c": 5.008}, "sites": [["Ti", "16k", 0.0869, 0.2062, 0], ["Zn", "4a", 0, 0, 0.25], ["Bi", "8h", 0.1403, 0.6403, 0]], "relaxed_in": "r²SCAN", "starting_structure": "a calculated one, made by putting other elements into a structure from the Materials Project or the Crystallography Open Database and relaxing it with the learned potential PET-OMat"}, "ground_state": {"method": "r²SCAN", "program": "dft", "energy_above_hull_meV_per_atom": 0, "magnetic_order": "ferromagnetic"}, "notes_on_the_results": {"notes": ["By Löwdin's projections, Bi's p orbital along the axis of Vzz holds 1.30 electrons, and the two across it 1.29 each on average. These counts move charge from anions to cations, so they compare only between sites with like neighbours, and to about 0.03 electron. In our tests an imbalance of under 0.2 electron followed the gradient poorly.", "At Ti and Zn, a coarser mesh of k-points may change the gradient by up to a quarter, or by 0.04 × 10²¹ V/m² where it is small.", "Where the asymmetry is near 1, Vzz's sign and axis say little."]}, "run_times": {"this_property": ["r²SCAN single point with electric field gradients, 2 runs (14 atoms, spin-polarised, 800 eV cutoff): 2.0 min (320 k-points) and 2.5 min (648 k-points) on 16 vCPUs (AMD EPYC).", "r²SCAN single point (14 atoms, 320 k-points, spin-polarised): 58 s on 16 vCPUs (AMD EPYC).", "Together these used 87 vCPU-minutes."]}}